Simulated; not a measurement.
{"material": "amorphous SiO₂/largely crystalline HfO₂ with an oxide layer of 75% Yb and 25% Mg", "family": "dipole layers between amorphous silica and largely crystalline hafnia", "design": {"dopant": "Mg", "codopant": "Yb", "share": 75}, "added_cations_1e14_per_cm2": {"Mg": 1.81, "Yb": 5.44}, "method": "Learned potentials made this structure. NEP89 quenched the two films, and PET-MAD relaxed them, and then, with every mass set to 25 u, melted the middle of the stack at 5000 K, held it at 3200 K for 4.5 ps, cooled it to 1400 K in 9 ps and then to 100 K, and relaxed it. r²SCAN in VASP at 420 eV (PAW, Γ point, dipole correction) then relaxed it for up to 12 steps, towards 0.12 eV/Å. Atoms tagged 0 stayed where the potentials put them, and those tagged 2 moved as one body. A threshold shift is the vacuum step of a blank, which is the same stack with a layer of HfO₂, less this stack's. The learned potential is poor for open 4f shells, so it melted Lu in place of Yb, and only the DFT relaxation tells the two apart. There Yb is trivalent, with its 4f electrons held in the core, so their levels are left out of the gap. Our DFT code has no PAW file of Eu, Gd or Yb with 4f in the core, so VASP calculated these cells. The undoped ones are our DFT code's.", "check_against_measurements": "This method missed its check: for six elements, differences between mean shifts were 0.32 V off, where 0.25 was allowed and predicting no change gives 0.44. That supports a large change's direction, and not its size. The other quantities are unchecked. No measured shift was compared for Yb.", "limits": "There is no silicon channel, gate metal or fixed charge, and the layer was put at the interface by hand. The potentials have no explicit long-range electrostatics. PET-MAD's energies favour large dipoles more than r²SCAN's do, so it probably exaggerates differences between layers. The slab's free faces can set its gap. The melt's height is fixed by an assumed volume for each oxide, which the added thickness mostly repeats.", "note": "This is one small glass. Its step scatters from glass to glass by 0.6 to 1.2 V, depending on the layer, so only the mean of many is a prediction. A state's shares are of its weight inside VASP's PAW spheres, and another division would give other shares.", "zero_of_the_shifts": "The blank only adds HfO₂ to HfO₂, which should shift nothing, yet its vacuum step lies 0.26 ± 0.05 V from that of the stack with no layer, for an unknown cause. So the zero of these shifts is unsure by about that much, and those from the blank were mostly more negative than the measured ones.", "threshold_shift_of_all_cells_V": {"mean": -0.277, "standard_error": 0.067, "cells": 126, "mean_from_the_stack_with_no_layer": -0.003}, "r2SCAN": {"vacuum_step_hafnia_less_silica_eV": -0.567, "slab_gap_eV": 4.165, "highest_filled_state_shares": {"O": 0.92, "Si": 0.0, "Hf": 0.02, "Yb": 0.05, "Mg": 0.01}, "lowest_empty_state_shares": {"O": 0.43, "Si": 0.2, "Hf": 0.18, "Yb": 0.16, "Mg": 0.03}, "threshold_shift_V": -1.11, "largest_force_left_eV_per_angstrom": 0.104, "dopants": {"Mg": {"effective_coordination_number": 3.39, "oxygen_bond_angstrom": 1.998, "share_of_its_oxygens_on_Si": 0.57, "share_of_its_oxygens_on_Hf": 0.43}, "Yb": {"effective_coordination_number": 5.55, "oxygen_bond_angstrom": 2.224, "share_of_its_oxygens_on_Si": 0.46, "share_of_its_oxygens_on_Hf": 0.61}}, "Si_O_Si_bridges": 40, "oxygens_on_one_Si": 16, "O_O_bonds": 0}, "structure_from_the_learned_potentials": {"cell_angstrom": [10.5, 10.5, 29.0], "elements": "O O O O Si O O Si Si Si O O Si O O O O Si Si O O O O O Si Si O Si O O O O O Si Si Si O Si Si Si Si O O O O O O Si O O O O O O O O O O Si Si Si O O Si O O Si O O O Si O O O Hf O O Hf O O O Hf O O Hf O Hf Hf O O O O Hf Hf Hf O O O Hf Hf O O O O O O O Hf Hf Hf Hf O O Hf Hf O O O O Hf O O Hf Hf O Hf O Hf O O O Hf O O O O O O Hf O O O O O Yb O O O Yb O O O Yb O Mg O Yb Yb Mg O O Yb O", "tags": "0100101111100111011011101001101010000000011100100110101000010000011011102121121212222122211211122112222222111111122211111211211212121212222212111111111111111111111", "positions_angstrom": [[6.782, 2.084, 7.524], [0.009, 8.168, 10.394], [2.41, 1.189, 8.322], [6.141, 0.869, 5.285], [0.617, 6.156, 15.357], [6.708, 7.78, 6.553], [6.941, 9.196, 13.086], [10.288, 2.261, 10.921], [10.276, 4.895, 9.8], [6.883, 7.9, 12.131], [3.74, 5.616, 12.648], [4.824, 8.987, 5.406], [7.979, 6.825, 6.971], [4.559, 0.811, 13.396], [4.534, 6.04, 10.096], [1.102, 5.027, 10.686], [10.348, 5.186, 8.207], [2.284, 0.731, 9.928], [8.992, 7.51, 9.901], [9.706, 1.882, 7.927], [1.302, 1.919, 10.403], [1.735, 10.137, 11.519], [9.165, 5.971, 10.406], [5.014, 4.557, 7.722], [4.827, 2.166, 10.465], [10.426, 5.354, 6.591], [1.465, 5.712, 6.139], [10.282, 0.495, 15.118], [2.126, 9.423, 9.377], [2.702, 5.34, 8.417], [9.59, 3.46, 10.065], [10.083, 3.88, 6.035], [0.144, 10.261, 13.768], [9.359, 0.531, 8.761], [7.016, 2.098, 5.912], [4.957, 0.007, 6.013], [5.346, 5.989, 5.463], [6.513, 0.741, 8.382], [1.21, 9.049, 8.045], [5.143, 7.518, 6.073], [9.977, 2.309, 6.381], [7.791, 8.151, 10.773], [9.958, 9.963, 16.34], [7.697, 9.553, 17.799], [9.336, 6.486, 6.096], [7.905, 10.429, 8.4], [3.726, 0.972, 10.591], [2.366, 6.455, 7.29], [0.948, 1.643, 6.046], [6.289, 0.333, 15.646], [6.068, 1.364, 9.799], [7.331, 5.355, 7.16], [0.324, 5.407, 13.908], [8.602, 1.874, 5.572], [4.111, 3.431, 9.742], [1.222, 7.476, 7.835], [6.362, 3.542, 5.512], [3.753, 7.246, 6.936], [2.174, 0.802, 6.726], [4.015, 6.721, 11.503], [5.979, 4.816, 6.441], [10.334, 9.829, 8.32], [5.356, 10.391, 7.61], [4.13, 4.898, 9.038], [1.809, 9.721, 6.698], [2.596, 7.581, 11.265], [4.542, 2.442, 13.31], [3.577, 0.885, 5.905], [9.47, 0.924, 10.348], [5.262, 3.264, 14.473], [1.512, 8.686, 10.825], [8.545, 7.534, 8.291], [7.591, 5.571, 21.889], [2.285, 1.634, 20.111], [2.339, 6.69, 22.185], [2.348, 6.737, 20.056], [5.29, 2.762, 11.888], [9.341, 1.439, 22.187], [7.686, 7.06, 17.812], [7.589, 8.097, 21.696], [5.863, 6.902, 19.897], [4.089, 4.106, 23.285], [4.081, 2.85, 21.702], [5.84, 8.063, 23.648], [2.339, 1.441, 22.187], [7.441, 1.91, 17.858], [5.841, 6.689, 22.18], [4.089, 9.356, 23.283], [2.342, 5.256, 23.715], [5.264, 7.638, 15.011], [5.798, 9.399, 19.628], [0.586, 8.097, 21.699], [6.035, 5.634, 18.211], [3.606, 7.992, 15.997], [4.053, 2.517, 19.433], [5.843, 5.255, 23.709], [0.588, 2.847, 21.704], [9.202, 1.754, 15.421], [5.47, 9.769, 14.301], [5.84, 1.439, 22.185], [9.34, 2.812, 23.657], [2.337, 8.063, 23.655], [5.84, 0.003, 23.712], [2.341, 0.005, 23.713], [4.089, 0.324, 21.893], [7.589, 2.847, 21.701], [5.861, 1.617, 20.088], [0.172, 3.075, 16.204], [7.612, 8.358, 19.502], [9.337, 5.766, 17.986], [4.11, 8.292, 19.442], [0.598, 7.114, 18.061], [9.524, 9.546, 19.548], [0.589, 9.352, 23.284], [7.59, 9.351, 23.282], [9.34, 0.002, 23.714], [3.911, 6.54, 17.825], [0.228, 4.703, 19.033], [2.576, 3.872, 18.935], [0.754, 2.859, 19.626], [9.277, 6.969, 19.989], [7.59, 0.322, 21.895], [2.077, 5.693, 18.381], [7.357, 2.928, 19.588], [9.339, 8.06, 23.651], [0.614, 8.342, 19.669], [7.818, 4.768, 18.942], [7.591, 4.105, 23.282], [0.381, 2.034, 17.822], [9.339, 5.254, 23.711], [5.474, 4.007, 19.191], [0.59, 4.104, 23.288], [4.294, 1.661, 17.778], [5.839, 2.814, 23.653], [2.345, 9.253, 19.494], [0.59, 0.32, 21.894], [0.592, 5.569, 21.895], [2.338, 2.814, 23.659], [9.342, 6.688, 22.182], [4.081, 8.099, 21.699], [9.3, 1.993, 19.956], [4.089, 5.573, 21.894], [2.915, 2.67, 13.197], [9.067, 4.113, 16.714], [5.781, 0.211, 17.775], [0.013, 2.846, 12.406], [1.903, 7.119, 15.376], [9.7, 6.735, 15.942], [1.727, 4.349, 12.534], [4.293, 9.078, 17.514], [7.693, 4.262, 14.151], [3.38, 9.534, 14.76], [9.182, 0.585, 18.091], [5.244, 7.744, 11.844], [8.9, 5.263, 13.116], [6.164, 4.951, 16.36], [7.242, 2.988, 15.738], [2.194, 0.497, 13.57], [8.73, 8.418, 16.483], [1.17, 4.912, 16.375], [7.375, 6.551, 12.883], [5.915, 5.425, 14.263], [1.153, 1.494, 15.268]]}, "structure_after_r2SCAN": {"cell_angstrom": [10.5, 10.5, 29.0], "elements": "O O O O Si O O Si Si Si O O Si O O O O Si Si O O O O O Si Si O Si O O O O O Si Si Si O Si Si Si Si O O O O O O Si O O O O O O O O O O Si Si Si O O Si O O Si O O O Si O O O Hf O O Hf O O O Hf O O Hf O Hf Hf O O O O Hf Hf Hf O O O Hf Hf O O O O O O O Hf Hf Hf Hf O O Hf Hf O O O O Hf O O Hf Hf O Hf O Hf O O O Hf O O O O O O Hf O O O O O Yb O O O Yb O O O Yb O Mg O Yb Yb Mg O O Yb O", "tags": "0100101111100111011011101001101010000000011100100110101000010000011011102121121212222122211211122112222222111111122211111211211212121212222212111111111111111111111", "positions_angstrom": [[6.782, 2.084, 7.524], [-0.064, 8.16, 10.378], [2.41, 1.189, 8.322], [6.141, 0.869, 5.285], [0.192, 5.949, 15.225], [6.708, 7.78, 6.553], [6.838, 9.011, 13.176], [10.215, 2.228, 10.899], [10.228, 4.866, 9.79], [6.767, 7.795, 12.124], [3.642, 5.547, 12.608], [4.824, 8.987, 5.406], [7.979, 6.825, 6.971], [4.265, 0.58, 13.279], [4.507, 6.045, 10.099], [1.058, 4.955, 10.672], [10.348, 5.186, 8.207], [2.233, 0.71, 9.924], [8.931, 7.486, 9.915], [9.706, 1.882, 7.927], [1.227, 1.896, 10.36], [1.647, 10.127, 11.471], [9.118, 5.941, 10.382], [5.014, 4.557, 7.722], [4.779, 2.125, 10.442], [10.426, 5.354, 6.591], [1.465, 5.712, 6.139], [9.871, 0.213, 14.9], [2.114, 9.395, 9.376], [2.702, 5.34, 8.417], [9.521, 3.436, 10.043], [10.083, 3.88, 6.035], [-0.132, 10.042, 13.552], [9.359, 0.531, 8.761], [7.016, 2.098, 5.912], [4.957, 0.007, 6.013], [5.346, 5.989, 5.463], [6.513, 0.741, 8.382], [1.21, 9.049, 8.045], [5.143, 7.518, 6.073], [9.977, 2.309, 6.381], [7.7, 8.084, 10.786], [9.41, 9.679, 16.077], [7.192, 9.244, 17.642], [9.336, 6.486, 6.096], [7.905, 10.429, 8.4], [3.693, 0.926, 10.528], [2.366, 6.455, 7.29], [0.948, 1.643, 6.046], [5.833, -0.013, 15.552], [6.054, 1.362, 9.795], [7.331, 5.355, 7.16], [-0.002, 5.3, 13.722], [8.602, 1.874, 5.572], [4.12, 3.426, 9.728], [1.222, 7.476, 7.835], [6.362, 3.542, 5.512], [3.753, 7.246, 6.936], [2.174, 0.802, 6.726], [3.912, 6.691, 11.491], [5.979, 4.816, 6.441], [10.334, 9.829, 8.32], [5.356, 10.391, 7.61], [4.13, 4.898, 9.038], [1.809, 9.721, 6.698], [2.498, 7.539, 11.251], [4.283, 2.208, 13.254], [3.577, 0.885, 5.905], [9.409, 0.893, 10.347], [4.947, 3.005, 14.46], [1.435, 8.662, 10.809], [8.545, 7.534, 8.291], [7.065, 5.209, 21.648], [1.762, 1.314, 19.89], [1.813, 6.328, 21.945], [1.844, 6.381, 19.832], [5.135, 2.638, 11.923], [8.815, 1.077, 21.946], [7.196, 6.75, 17.63], [7.063, 7.736, 21.456], [5.348, 6.537, 19.701], [3.563, 3.745, 23.045], [3.555, 2.488, 21.462], [5.314, 7.701, 23.408], [1.813, 1.08, 21.946], [6.977, 1.602, 17.643], [5.315, 6.327, 21.94], [3.563, 8.994, 23.043], [1.816, 4.894, 23.475], [4.952, 7.386, 14.881], [5.298, 9.026, 19.459], [0.06, 7.735, 21.459], [5.559, 5.302, 18.033], [3.251, 7.703, 15.826], [3.523, 2.199, 19.214], [5.317, 4.893, 23.468], [0.062, 2.486, 21.464], [8.822, 1.517, 15.139], [5.138, 9.479, 14.144], [5.314, 1.078, 21.945], [8.814, 2.45, 23.416], [1.811, 7.702, 23.414], [5.314, -0.358, 23.471], [1.815, -0.356, 23.472], [3.563, -0.037, 21.653], [7.063, 2.485, 21.461], [5.342, 1.261, 19.832], [-0.248, 2.784, 16.028], [7.122, 8.029, 19.303], [8.839, 5.456, 17.815], [3.615, 7.929, 19.252], [0.102, 6.758, 17.855], [9.045, 9.182, 19.335], [0.063, 8.99, 23.043], [7.064, 8.99, 23.042], [8.814, -0.36, 23.473], [3.447, 6.208, 17.616], [-0.251, 4.378, 18.798], [2.064, 3.547, 18.717], [0.243, 2.543, 19.413], [8.771, 6.612, 19.77], [7.064, -0.04, 21.654], [1.6, 5.362, 18.149], [6.836, 2.597, 19.366], [8.813, 7.699, 23.411], [0.128, 7.982, 19.45], [7.327, 4.428, 18.746], [7.065, 3.744, 23.041], [-0.147, 1.721, 17.635], [8.813, 4.893, 23.47], [4.98, 3.651, 18.949], [0.064, 3.742, 23.048], [3.734, 1.303, 17.585], [5.313, 2.453, 23.413], [1.851, 8.882, 19.286], [0.064, -0.041, 21.653], [0.066, 5.208, 21.654], [1.812, 2.452, 23.418], [8.816, 6.326, 21.941], [3.555, 7.738, 21.459], [8.783, 1.642, 19.748], [3.563, 5.211, 21.654], [2.672, 2.503, 13.133], [8.646, 3.808, 16.528], [5.284, -0.086, 17.67], [-0.104, 2.777, 12.394], [1.488, 6.898, 15.302], [9.229, 6.462, 15.752], [1.557, 4.263, 12.545], [3.82, 8.769, 17.356], [7.369, 4.022, 13.987], [3.047, 9.23, 14.571], [8.693, 0.254, 17.901], [5.099, 7.766, 11.852], [8.611, 5.062, 13.042], [5.833, 4.712, 16.184], [6.891, 2.733, 15.57], [1.919, 0.33, 13.574], [8.159, 8.124, 16.253], [0.731, 4.63, 16.153], [7.136, 6.359, 12.763], [5.623, 5.193, 14.109], [0.757, 1.178, 15.201]]}, "run_times": ["melt and quench of 2 cells with the learned potential PET-MAD, 64 runs (163 atoms): 2,110 to 5,695 s each on 4 vCPUs (AMD EPYC, Intel Xeon).", "r²SCAN relaxation in VASP, 128 runs (163 atoms): 940 to 15,876 s each on 16 vCPUs (AMD EPYC, Intel Xeon).", "HSE06 single point in VASP, 4 runs (163 atoms): 1,570 to 2,206 s each on 16 vCPUs (AMD EPYC)."]}